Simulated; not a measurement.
{"step": "RuO(Cp)* → RuO* + (Cp)*", "abbreviations": {"Cp": "cyclopentadienyl, C5H5"}, "face": "Ru(0001)", "about": "Part of a network of reactions for the thermal atomic layer deposition of Ru on itself. The slab was cut from the crystal at rev-vdW-DF2's lattice (a = 2.711, c = 4.276 Å), and is 6.4 Å thick, with its lowest 50% of atoms held. In rev-vdW-DF2's tests of this slab with Cl, CO and an adatom, a finer k-mesh than the energies' moved an energy of adsorption by up to 0.01 eV (0.5%), a wider cell (where the site was the same) by 0.01 eV (0.6%), and more held layers by 0.07 eV (3.3%), where the percentages are of those energies' mean size.", "method": "Plane-wave PAW DFT in our DFT code. rev-vdW-DF2 made the structures and vibrations, from starts that learned potentials proposed, and r²SCAN+rVV10, optB88-vdW and RPBE are single points on those structures. optB88-vdW is close kin to rev-vdW-DF2, so their agreement shows little, and RPBE has no dispersion, so it binds large fragments too weakly. A star marks what is adsorbed. Each fragment is alone in its cell on a clean face, where a film that grows is crowded and rough. Energies are electronic, with no zero-point energy unless they say so. The slab is Ru64, with its lowest 32 atoms held, in a cell of 1.02 nm² by 25 Å, with a dipole correction. Its k-mesh is 2×2 shifted for structures and 3×3 shifted for energies, which are extrapolated from a Gaussian smearing of 0.2 eV. Each energy had a search for lower electronic states. rev-vdW-DF2's also tested for a magnet, and the other methods have spin only where it found one. Wavenumbers are with the slab held still, so by the reduced mass the stretch of a bond to one of its atoms is too low, by up to about half where that atom is much the lighter. Reactants and products are each at their lowest found, and apart, from runs that aren't among those timed here. Atoms count as bonded within 1.22 times the sum of their covalent radii plus 0.1 Å, and hollows of different stacking aren't told apart.", "search": "The learned potential PET-MAD began 64 scans, and refined the lowest. Another learned potential climbed from 32 copies of the lowest tops. DFT tried 2 of the lowest paths, and a lower one may exist. Moves between sites and conformers are taken to be faster than the step. One calculator jumped between all these structures, which is the likely cause of any warning on its trajectory's energy.", "known_errors": ["Against 15 barriers of small molecules on Ru, Rh, Ir and NiAl, derived from measurements (three are those of functionals that match molecular beams, one of them RPBE), the mean absolute error was 0.41 eV (46% of the mean size) in rev-vdW-DF2, 0.50 (55%) in r²SCAN+rVV10, 0.35 (39%) in optB88-vdW and 0.16 (18%) in RPBE. On average rev-vdW-DF2 put the 7 from the gas 0.56 eV (77%) too low, the 5 splittings on the surface 0.29 eV (31%) too low and the 3 recombinations 0.28 eV (22%) too high. In rev-vdW-DF2, 29 differences between them of over 0.2 eV (0.87 on average) were 58% off, and 86% had the right sign. So rev-vdW-DF2 missed our pass mark (0.2 eV and 25%, with differences under 50% off and 85% right in sign). RPBE met it. Trends between faces are barely tested. No measured case had a halogen, a precursor or a large ligand, or was on Mo or a silicide.", "In all 26 whole reactions that were checked against tabulated enthalpies (of metal halides, carbonyls and RuO₄), all four methods put the way from the gaseous precursor to the film too far uphill, by a mean 1.6 to 1.9 eV a molecule (47% to 57% of the mean size). Their spread doesn't show this error, and how it's shared among the steps is unknown.", "A random 162 steps were searched again on PET-MAD alone, about three times as hard and from another seed. In rev-vdW-DF2 its top was over 0.1 eV lower (about 14% of a typical barrier) in 24, and that much higher in 11. Only 10 of the lower ones were converged saddles that lead to the products, and those were at most 0.5 eV lower.", "As a test of the program alone, VASP made r²SCAN+rVV10 single points on the same structures for 1099 steps of smaller fragments without spin. Its barriers differed from our DFT code's by a mean 0.004 eV (0.6% of their mean size), and by at most 0.03."], "outcome": "On the lowest proposed path DFT couldn't converge this step's saddle, so the barrier is only an estimate, which may be too high or too low. The top is no stationary point: DFT relaxed it with its reacting coordinates held where PET-MAD's path was highest, and with springs on any other bond within the adsorbate that was about to part. ", "reaction_energy_eV": {"rev-vdW-DF2": -0.2, "r²SCAN+rVV10": -0.1, "optB88-vdW": -0.1, "RPBE": 0.09, "range": "0.29 eV, 237% of their mean size (0.10 eV without RPBE)", "signs": "differ, but only by RPBE's"}, "in_rev-vdW-DF2": {"apart": {"RuO(Cp)*": "Ru to 4 Ru; O to 3 Ru", "RuO*": "Ru to 3 Ru", "(Cp)*": "C to 1 Ru (×5)"}, "at_the_top": {"bonds_to_the_slab_Å": {"Ru1–Ru(s)": [2.29, 2.59, 2.84], "C2–Ru(s)": [2.27], "C4–Ru(s)": [2.27], "C6–Ru(s)": [2.21], "C8–Ru(s)": [2.4], "C10–Ru(s)": [2.17], "O12–Ru(s)": [1.98]}, "own_bonds_Å": {"C2–C4": 1.44, "C4–C6": 1.48, "C6–C8": 1.44, "C2–C10": 1.48, "C8–C10": 1.46, "Ru1–O12": 1.89}, "bader_charge_e": -0.89, "bader_charges_e": {"Ru1": 0.34, "C2": -0.12, "C4": -0.13, "C6": -0.12, "C8": -0.12, "C10": -0.12, "O12": -0.85}, "work_function_eV": {"clean": 5.3, "with_it": 4.36}, "d_band_centre_of_the_bonded_atoms_when_clean_eV": -1.46, "largest_move_of_a_slab_atom_Å": 0.12, "wavenumbers_cm-1": "147i 66 88 91 99 119 203 265 288 351 380 531 554 578 727 732 741 759 771 868 881 890 935 961 1001 1018 1187 1249 1263 1316 1324 2765 3048 3062 3079 3095", "structure_Å": "Ru1 0.00 0.00 1.97; C2 3.12 -2.65 2.17; H3 3.82 -1.91 2.56; C4 1.69 -2.50 2.20; H5 1.22 -1.66 2.77; C6 1.09 -3.85 2.19; H7 0.11 -4.07 2.64; C8 2.17 -4.80 2.14; H9 2.08 -5.84 2.46; C10 3.45 -4.09 2.13; H11 4.32 -4.50 2.66; O12 -0.76 1.72 1.83; Ru(s) -1.73 0.21 0.05; Ru(s) -0.35 -2.04 0.02; Ru(s) 1.18 0.25 0.03; Ru(s) 2.41 -2.08 0.09; Ru(s) 1.04 -4.43 0.05; Ru(s) 3.79 -4.40 0.01; Ru(s) -0.33 2.60 0.11"}}, "run_times": ["a search for a fragment's poses with the learned potential PET-MAD (76 atoms): 275 s on 16 vCPUs (AMD EPYC).", "a search for a step's saddles with the learned potential PET-MAD, 2 runs (76 atoms): 1,525 to 2,532 s each on 16 vCPUs (AMD EPYC).", "rev-vdW-DF2 search for a saddle and its ends in our DFT code, with the learned potential PET-MAD choosing the steps (76 atoms): 4,549 s on 16 vCPUs (AMD EPYC).", "rev-vdW-DF2 relaxation of a slab in our DFT code (64 atoms): 29 s on 16 vCPUs (AMD EPYC).", "rev-vdW-DF2 single point on a slab in our DFT code, with a search for lower electronic states, 3 runs (64 to 76 atoms): 18 to 319 s each on 16 vCPUs (AMD EPYC).", "r²SCAN+rVV10 single point on a slab in our DFT code, with a search for lower electronic states, 2 runs (64 to 76 atoms): 115 to 133 s each on 16 vCPUs (AMD EPYC).", "optB88-vdW single point on a slab in our DFT code, with a search for lower electronic states, 2 runs (64 to 76 atoms): 35 to 47 s each on 16 vCPUs (AMD EPYC).", "RPBE single point on a slab in our DFT code, with a search for lower electronic states, 2 runs (64 to 76 atoms): 31 to 40 s each on 16 vCPUs (AMD EPYC).", "searches for saddles and their ends with a learned potential, and not DFT (76 atoms): 16 s on one shared H100.", "rev-vdW-DF2 force constants of an adsorbate by finite differences in our DFT code, 2 runs (76 atoms): 493 to 604 s each on 16 vCPUs (AMD EPYC)."]}